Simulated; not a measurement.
{"formula": "KSrMnBr6", "space_group": "P-31c", "property": "band gap", "method": {"name": "HSE06, without phonons or spin–orbit coupling", "program": "The DFT code, with its own PAW data", "known_error": "We have no test on such magnets, and in our tests on 44 magnetic insulators of 3d metals HSE06 missed the measured gap by 0.7 eV on average."}, "notes": ["HSE06 can hold up moments and open a false gap in a compound that is really a metal, as many with one d electron or a mixed valence are.", "The remaining notes are on the crystal's structure and ground state.", "r²SCAN+U+rVV10 can choose the wrong magnetic order, or give one to a crystal that really has none."], "caution": "The crystal's structure or ground state is in some doubt; see the notes after the results.", "structure": {"cell": {"a": 7.407, "c": 12.912}, "sites": [["K", "2b", 0, 0, 0], ["Sr", "2c", "1/3", "2/3", 0.25], ["Mn", "2d", "2/3", "1/3", 0.25], ["Br", "12i", 0.045, 0.3899, 0.6314]], "relaxed_in": "r²SCAN+U+rVV10 (U = 1.7 eV on Mn)", "starting_structure": "a calculated one from the Alexandria database"}, "values": {"band_gap_eV": 0.67, "gap_type": null, "least_direct_gap_eV": null, "sizes_of_the_largest_moments_within_atomic_spheres_μB": {"Mn": 4.17, "Br": 0.13}}, "ground_state": {"method": "r²SCAN+U+rVV10", "program": "dft", "energy_above_hull_meV_per_atom": 116, "band_gap_eV": 0.0, "magnetic_order": "ferromagnetic"}, "notes_on_the_results": {"notes": ["By itself the majority spin has a gap of 0.67 eV, and the minority spin one of 4.47.", "The band edges were sought over the whole zone, but the least direct gap wasn't.", "HSE06's state is the lowest that the DFT code found in a search among other orbitals, spin states and valences, in the ground state's cell and magnetic order.", "It lies 17 meV per atom below the state that HSE06 reaches without a search, which has no gap.", "Its electrons have less symmetry than the structure, which wasn't relaxed in that state.", "A distortion would probably widen the gap.", "The DFT code warns that a still lower state of the electrons may exist.", "The search can miss a lower state, and doesn't try orders of the charges or orbitals that need a larger cell.", "The gap is from a k-mesh of 48 points, and changes by under 1% on one of 144.", "The structure was relaxed as a metal's, since r²SCAN+U+rVV10 leaves it no gap.", "The remaining notes are on the crystal's structure and ground state.", "The Mn ions lie on a symmetry axis and, by a rough count from the net moment, may have their d level partly filled. Uniform strains that split it led to no clearly lower state, but no run started from a Jahn–Teller distortion that alternates from ion to ion. So r²SCAN+U+rVV10 could have missed a gap that needs such a distortion, or an order of the orbitals or charges.", "The crystal comes out as a metal with its U, which suits insulators: a U favours moments, and an order of charges or orbitals that would open a gap can be missed."]}, "run_times": {"this_property": ["HSE06 single point (18 atoms, 48 k-points, spin-polarised): 2.5 min on 16 vCPUs (Intel Xeon).", "HSE06 search for a lower state of the electrons (18 atoms, 48 k-points, spin-polarised): 18 min on 16 vCPUs (Intel Xeon).", "HSE06 single point with a search for the band edges (18 atoms, 48 k-points, spin-polarised): 83 s on 16 vCPUs (Intel Xeon).", "HSE06 single point with a search for the band edges, on a denser k-mesh (18 atoms, 144 k-points, spin-polarised): 3.5 min on 16 vCPUs (Intel Xeon).", "Together these used 6.7 vCPU-hours."]}}